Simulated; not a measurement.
{"material": "ZnS₀.₃₇₅Se₀.₆₂₅/Al₀.₈₇₅Ga₀.₁₂₅P₀.₆₈₇₅Sb₀.₃₁₂₅ on Ge(110)", "family": "junctions between semiconductors of different families", "design": {"substrate": "Ge", "face": "110", "first": "ZnS0.375Se0.625", "second": "Al0.875Ga0.125P0.6875Sb0.3125"}, "junction": "ZnS₀.₃₇₅Se₀.₆₂₅/Al₀.₈₇₅Ga₀.₁₂₅P₀.₆₈₇₅Sb₀.₃₁₂₅ on Ge(110)", "substrate": "Ge", "face": "110", "method": "VASP. Each layer is strained to the substrate's lattice and relaxed in r²SCAN+rVV10. Its band edges are HSE06's, plus the shift that spin–orbit coupling gives the valence edge in r²SCAN. A superlattice of the two, relaxed in r²SCAN, lines them up. An alloy's conduction edge is the centre of its lowest unfolded valley. Its valence edge comes from the centre of its cell's three top levels, split again by the standard three-band formula, with its parents' calculated splitting under this strain and the cell's own strength of spin–orbit coupling.", "check_against_measurements": {"summary": "Against 14 measured junctions between families, the barrier for holes missed by 0.38 eV on average and by up to 0.75. Ten have germanium or its tin alloy as one side, six of them from one laboratory, and all ten steps came out too large in size. Only two join a III–V to a II–VI, and both came out about 0.2 eV too small. The other two, with silicon and copper chloride, came out 0.6 eV too small, and silicon-rich layers were left out of these rules after that was seen. Ten were measured on (001), where the offset depends on the interface's make-up, and all were calculated on (110). Barriers for electrons missed by 0.34 on average, their changes were no better than predicting none, and the gaps weren't scored.", "properties": {"barrier for holes": {"bar": "missed, with values 0.38 eV off on average against a bar of 0.34, though its error in a change is 0.17 where predicting no change has 0.49", "least_change_taken_as_resolved": "0.65 eV"}}, "failed": {"barrier for electrons": "an error in a change of 0.34 eV, against a bar of 0.17 and 0.33 for predicting no change"}}, "limits": "The atoms are at rest and the interfaces abrupt. Each layer is taken as coherent and uniform, whether or not it could be grown so. This method's gaps are mostly too small, by up to about 0.3 eV in cubic III–V compounds, 0.5 in cubic II–VI ones and 0.9 in ZnO, so it can close a narrow gap that is really open. Real interfaces between families mix and dope each other, which is left out. Against the centre of the top levels in cells of 256 atoms, in r²SCAN without spin–orbit coupling, an alloy's valence edge was mostly within 0.04 eV, but up to 0.12 too low in alloys of very unlike anions, whose highest, partly localised level lay up to 0.18 above it. The small cell also mixes the valleys, so the conduction edge can lie 0.3 eV above the cell's lowest level, and is then uncertain by about 0.1.", "definition": "A barrier is the step in energy that a carrier meets in passing from the first layer into the second, as the mean of the superlattice's two interfaces. For electrons it is the second layer's conduction edge less the first's, and for holes the first layer's valence edge less the second's.", "barriers_eV": {"HSE06": {"electrons": 0.114, "holes": -1.038}, "HSE06 with spin–orbit coupling": {"electrons": 0.114, "holes": -1.091}}, "alignment_as_calculated": "of type II, with electrons in the first layer and holes in the second, whose edges lie 1.32 eV apart, though its smaller barrier is near enough to zero for the method's error to change the type", "first_layer": {"material": "ZnS0.375Se0.625", "cell": "one special quasirandom structure of 32 atoms", "unstrained_a_by_Vegards_law_A": 5.544, "mean_strain_in_plane_percent": 1.91, "strain_along_growth_axis_percent": -1.38, "mean_tensile_stress_in_plane_GPa": 2.6, "mean_bond_lengths_A": {"Zn–S": 2.364, "Zn–Se": 2.456}, "band_gap_eV": {"HSE06": 2.463, "HSE06 with spin–orbit coupling": 2.409}, "HSE06_valleys_above_conduction_edge_eV": {"Γ": [0.0], "L": [1.16, 1.17, 1.4, 1.4], "X": [1.37, 1.37, 1.37], "Δ": [1.5, 1.5, 1.49]}, "splitting_of_top_two_valence_bands_from_its_parents_under_this_strain_eV": 0.147, "small_cells_own_highest_level_above_the_valence_edge_eV": 0.007, "structure_before_relaxing": {"cell_A": [[7.99, 0.0, 0.0], [0.0, 11.3, 0.0], [0.0, 0.0, 7.752]], "symbols": ["Zn", "S", "Zn", "S", "Zn", "Se", "Zn", "S", "Zn", "Se", "Zn", "Se", "Zn", "Se", "Zn", "S", "Zn", "S", "Zn", "Se", "Zn", "Se", "Zn", "S", "Zn", "Se", "Zn", "Se", "Zn", "Se", "Zn", "Se"], "positions_A": [[0.0, 0.0, 0.969], [0.0, 1.412, 2.907], [1.998, 2.825, 2.907], [1.998, 4.238, 0.969], [0.0, 0.0, 4.845], [0.0, 1.412, 6.783], [1.998, 2.825, 6.783], [1.998, 4.238, 4.845], [0.0, 5.65, 0.969], [0.0, 7.062, 2.907], [1.998, 8.475, 2.907], [1.998, 9.888, 0.969], [0.0, 5.65, 4.845], [0.0, 7.062, 6.783], [1.998, 8.475, 6.783], [1.998, 9.888, 4.845], [3.995, 0.0, 0.969], [3.995, 1.412, 2.907], [5.993, 2.825, 2.907], [5.993, 4.238, 0.969], [3.995, 0.0, 4.845], [3.995, 1.412, 6.783], [5.993, 2.825, 6.783], [5.993, 4.238, 4.845], [3.995, 5.65, 0.969], [3.995, 7.062, 2.907], [5.993, 8.475, 2.907], [5.993, 9.888, 0.969], [3.995, 5.65, 4.845], [3.995, 7.062, 6.783], [5.993, 8.475, 6.783], [5.993, 9.888, 4.845]]}, "structure_after_relaxing": {"cell_A": [[7.99, 0.0, 0.0], [0.0, 11.3, 0.0], [0.0, 0.0, 7.732]], "symbols": ["Zn", "S", "Zn", "S", "Zn", "Se", "Zn", "S", "Zn", "Se", "Zn", "Se", "Zn", "Se", "Zn", "S", "Zn", "S", "Zn", "Se", "Zn", "Se", "Zn", "S", "Zn", "Se", "Zn", "Se", "Zn", "Se", "Zn", "Se"], "positions_A": [[0.004, 0.076, 1.035], [0.02, 1.467, 2.923], [1.998, 2.81, 2.907], [1.998, 4.209, 0.992], [0.072, 0.006, 4.768], [0.021, 1.459, 6.746], [1.998, 2.915, 6.762], [1.998, 4.217, 4.81], [0.074, 5.575, 0.976], [0.021, 7.042, 2.92], [1.998, 8.501, 2.966], [1.998, 9.935, 0.98], [0.002, 5.512, 4.825], [0.021, 7.04, 6.746], [1.998, 8.523, 6.693], [1.998, 9.937, 4.813], [3.991, 0.076, 1.035], [3.975, 1.467, 2.923], [5.993, 2.747, 2.962], [5.993, 4.219, 0.987], [3.923, 0.006, 4.768], [3.974, 1.459, 6.746], [5.993, 2.848, 6.694], [5.993, 4.217, 4.804], [3.921, 5.575, 0.976], [3.974, 7.042, 2.92], [5.993, 8.431, 2.902], [5.993, 9.94, 0.983], [3.993, 5.512, 4.825], [3.974, 7.04, 6.746], [5.993, 8.455, 6.764], [5.993, 9.942, 4.817]]}}, "second_layer": {"material": "Al0.875Ga0.125P0.6875Sb0.3125", "cell": "one special quasirandom structure of 32 atoms", "unstrained_a_by_Vegards_law_A": 5.678, "mean_strain_in_plane_percent": -0.49, "strain_along_growth_axis_percent": 0.22, "mean_tensile_stress_in_plane_GPa": -0.6, "mean_bond_lengths_A": {"Al–P": 2.394, "Al–Sb": 2.598, "Ga–P": 2.385, "Ga–Sb": 2.596}, "band_gap_eV": {"HSE06": 1.539, "HSE06 with spin–orbit coupling": 1.432}, "HSE06_valleys_above_conduction_edge_eV": {"X": [0.06, 0.06, 0.0], "Δ": [0.16, 0.16, 0.09], "L": [0.81, 0.87, 0.79, 0.77], "Γ": [1.17]}, "splitting_of_top_two_valence_bands_from_its_parents_under_this_strain_eV": 0.042, "small_cells_own_highest_level_above_the_valence_edge_eV": 0.109, "structure_before_relaxing": {"cell_A": [[7.99, 0.0, 0.0], [0.0, 11.3, 0.0], [0.0, 0.0, 8.054]], "symbols": ["Al", "P", "Al", "P", "Al", "Sb", "Al", "P", "Al", "P", "Al", "P", "Al", "P", "Al", "P", "Al", "Sb", "Ga", "P", "Al", "Sb", "Al", "Sb", "Al", "P", "Al", "Sb", "Ga", "P", "Al", "P"], "positions_A": [[0.0, 0.0, 1.007], [0.0, 1.412, 3.02], [1.998, 2.825, 3.02], [1.998, 4.238, 1.007], [0.0, 0.0, 5.034], [0.0, 1.412, 7.047], [1.998, 2.825, 7.047], [1.998, 4.238, 5.034], [0.0, 5.65, 1.007], [0.0, 7.062, 3.02], [1.998, 8.475, 3.02], [1.998, 9.888, 1.007], [0.0, 5.65, 5.034], [0.0, 7.062, 7.047], [1.998, 8.475, 7.047], [1.998, 9.888, 5.034], [3.995, 0.0, 1.007], [3.995, 1.412, 3.02], [5.993, 2.825, 3.02], [5.993, 4.238, 1.007], [3.995, 0.0, 5.034], [3.995, 1.412, 7.047], [5.993, 2.825, 7.047], [5.993, 4.238, 5.034], [3.995, 5.65, 1.007], [3.995, 7.062, 3.02], [5.993, 8.475, 3.02], [5.993, 9.888, 1.007], [3.995, 5.65, 5.034], [3.995, 7.062, 7.047], [5.993, 8.475, 7.047], [5.993, 9.888, 5.034]]}, "structure_after_relaxing": {"cell_A": [[7.99, 0.0, 0.0], [0.0, 11.3, 0.0], [0.0, 0.0, 8.047]], "symbols": ["Al", "P", "Al", "P", "Al", "Sb", "Al", "P", "Al", "P", "Al", "P", "Al", "P", "Al", "P", "Al", "Sb", "Ga", "P", "Al", "Sb", "Al", "Sb", "Al", "P", "Al", "Sb", "Ga", "P", "Al", "P"], "positions_A": [[0.172, -0.018, 1.149], [0.069, 1.422, 3.027], [1.875, 2.994, 3.032], [1.979, 4.366, 1.032], [0.012, -0.121, 4.89], [0.051, 1.407, 7.03], [1.986, 3.129, 7.022], [1.966, 4.364, 4.998], [0.012, 5.727, 1.012], [0.043, 7.063, 3.013], [1.996, 8.426, 3.012], [1.945, 9.73, 1.026], [0.142, 5.816, 5.024], [0.042, 7.056, 7.043], [1.976, 8.449, 7.043], [1.975, 9.765, 5.005], [3.8, -0.167, 1.0], [3.954, 1.415, 3.022], [6.127, 2.82, 2.894], [6.017, 4.372, 1.066], [4.006, -0.263, 5.015], [3.934, 1.412, 7.02], [5.991, 2.957, 7.235], [6.009, 4.323, 5.02], [3.987, 5.704, 1.031], [3.952, 7.066, 3.017], [5.993, 8.294, 3.135], [6.016, 9.79, 1.013], [3.854, 5.763, 5.0], [3.956, 7.059, 7.033], [6.014, 8.322, 6.902], [6.032, 9.756, 4.997]]}}, "superlattice_before_relaxing": {"cell_A": [[7.99, 0.0, 0.0], [0.0, 11.3, 0.0], [0.0, 0.0, 31.559]], "symbols": ["Zn", "S", "Zn", "S", "Zn", "Se", "Zn", "S", "Zn", "Se", "Zn", "Se", "Zn", "Se", "Zn", "S", "Zn", "S", "Zn", "Se", "Zn", "Se", "Zn", "S", "Zn", "Se", "Zn", "Se", "Zn", "Se", "Zn", "Se", "Zn", "S", "Zn", "S", "Zn", "Se", "Zn", "S", "Zn", "Se", "Zn", "Se", "Zn", "Se", "Zn", "S", "Zn", "S", "Zn", "Se", "Zn", "Se", "Zn", "S", "Zn", "Se", "Zn", "Se", "Zn", "Se", "Zn", "Se", "Al", "P", "Al", "P", "Al", "Sb", "Al", "P", "Al", "P", "Al", "P", "Al", "P", "Al", "P", "Al", "Sb", "Ga", "P", "Al", "Sb", "Al", "Sb", "Al", "P", "Al", "Sb", "Ga", "P", "Al", "P", "Al", "P", "Al", "P", "Al", "Sb", "Al", "P", "Al", "P", "Al", "P", "Al", "P", "Al", "P", "Al", "Sb", "Ga", "P", "Al", "Sb", "Al", "Sb", "Al", "P", "Al", "Sb", "Ga", "P", "Al", "P"], "positions_A": [[0.004, 0.076, 1.035], [0.02, 1.467, 2.923], [1.998, 2.81, 2.907], [1.998, 4.209, 0.992], [0.072, 0.006, 4.768], [0.021, 1.459, 6.746], [1.998, 2.915, 6.762], [1.998, 4.217, 4.81], [0.074, 5.575, 0.976], [0.021, 7.042, 2.92], [1.998, 8.501, 2.966], [1.998, 9.935, 0.98], [0.002, 5.512, 4.825], [0.021, 7.04, 6.746], [1.998, 8.523, 6.693], [1.998, 9.937, 4.813], [3.991, 0.076, 1.035], [3.975, 1.467, 2.923], [5.993, 2.747, 2.962], [5.993, 4.219, 0.987], [3.923, 0.006, 4.768], [3.974, 1.459, 6.746], [5.993, 2.848, 6.694], [5.993, 4.217, 4.804], [3.921, 5.575, 0.976], [3.974, 7.042, 2.92], [5.993, 8.431, 2.902], [5.993, 9.94, 0.983], [3.993, 5.512, 4.825], [3.974, 7.04, 6.746], [5.993, 8.455, 6.764], [5.993, 9.942, 4.817], [0.004, 0.076, 8.767], [0.02, 1.467, 10.655], [1.998, 2.81, 10.639], [1.998, 4.209, 8.724], [0.072, 0.006, 12.5], [0.021, 1.459, 14.478], [1.998, 2.915, 14.494], [1.998, 4.217, 12.542], [0.074, 5.575, 8.708], [0.021, 7.042, 10.652], [1.998, 8.501, 10.698], [1.998, 9.935, 8.712], [0.002, 5.512, 12.556], [0.021, 7.04, 14.478], [1.998, 8.523, 14.425], [1.998, 9.937, 12.545], [3.991, 0.076, 8.767], [3.975, 1.467, 10.655], [5.993, 2.747, 10.694], [5.993, 4.219, 8.719], [3.923, 0.006, 12.5], [3.974, 1.459, 14.478], [5.993, 2.848, 14.426], [5.993, 4.217, 12.536], [3.921, 5.575, 8.707], [3.974, 7.042, 10.652], [5.993, 8.431, 10.634], [5.993, 9.94, 8.715], [3.993, 5.512, 12.556], [3.974, 7.04, 14.478], [5.993, 8.455, 14.496], [5.993, 9.942, 12.549], [0.172, 11.282, 16.612], [0.069, 1.422, 18.49], [1.875, 2.994, 18.496], [1.979, 4.366, 16.496], [0.012, 11.179, 20.354], [0.051, 1.407, 22.494], [1.986, 3.129, 22.486], [1.966, 4.364, 20.461], [0.012, 5.727, 16.476], [0.043, 7.063, 18.477], [1.996, 8.426, 18.476], [1.945, 9.73, 16.49], [0.142, 5.816, 20.488], [0.042, 7.056, 22.507], [1.976, 8.449, 22.507], [1.975, 9.765, 20.469], [3.8, 11.133, 16.464], [3.954, 1.415, 18.486], [6.127, 2.82, 18.358], [6.017, 4.372, 16.53], [4.006, 11.037, 20.479], [3.934, 1.412, 22.484], [5.991, 2.957, 22.699], [6.009, 4.323, 20.484], [3.987, 5.704, 16.495], [3.952, 7.066, 18.481], [5.993, 8.294, 18.599], [6.016, 9.79, 16.477], [3.854, 5.763, 20.464], [3.956, 7.059, 22.497], [6.014, 8.322, 22.366], [6.032, 9.756, 20.461], [0.172, 11.282, 24.66], [0.069, 1.422, 26.538], [1.875, 2.994, 26.543], [1.979, 4.366, 24.544], [0.012, 11.179, 28.401], [0.051, 1.407, 30.541], [1.986, 3.129, 30.533], [1.966, 4.364, 28.509], [0.012, 5.727, 24.523], [0.043, 7.063, 26.524], [1.996, 8.426, 26.524], [1.945, 9.73, 24.538], [0.142, 5.816, 28.535], [0.042, 7.056, 30.554], [1.976, 8.449, 30.554], [1.975, 9.765, 28.516], [3.8, 11.133, 24.511], [3.954, 1.415, 26.534], [6.127, 2.82, 26.406], [6.017, 4.372, 24.578], [4.006, 11.037, 28.527], [3.934, 1.412, 30.532], [5.991, 2.957, 30.746], [6.009, 4.323, 28.532], [3.987, 5.704, 24.542], [3.952, 7.066, 26.528], [5.993, 8.294, 26.647], [6.016, 9.79, 24.524], [3.854, 5.763, 28.512], [3.956, 7.059, 30.544], [6.014, 8.322, 30.414], [6.032, 9.756, 28.509]]}, "superlattice_after_relaxing": {"cell_A": [[7.99, 0.0, 0.0], [0.0, 11.3, 0.0], [0.0, 0.0, 31.559]], "symbols": ["Zn", "S", "Zn", "S", "Zn", "Se", "Zn", "S", "Zn", "Se", "Zn", "Se", "Zn", "Se", "Zn", "S", "Zn", "S", "Zn", "Se", "Zn", "Se", "Zn", "S", "Zn", "Se", "Zn", "Se", "Zn", "Se", "Zn", "Se", "Zn", "S", "Zn", "S", "Zn", "Se", "Zn", "S", "Zn", "Se", "Zn", "Se", "Zn", "Se", "Zn", "S", "Zn", "S", "Zn", "Se", "Zn", "Se", "Zn", "S", "Zn", "Se", "Zn", "Se", "Zn", "Se", "Zn", "Se", "Al", "P", "Al", "P", "Al", "Sb", "Al", "P", "Al", "P", "Al", "P", "Al", "P", "Al", "P", "Al", "Sb", "Ga", "P", "Al", "Sb", "Al", "Sb", "Al", "P", "Al", "Sb", "Ga", "P", "Al", "P", "Al", "P", "Al", "P", "Al", "Sb", "Al", "P", "Al", "P", "Al", "P", "Al", "P", "Al", "P", "Al", "Sb", "Ga", "P", "Al", "Sb", "Al", "Sb", "Al", "P", "Al", "Sb", "Ga", "P", "Al", "P"], "positions_A": [[0.015, -0.046, 1.072], [0.017, 1.387, 2.945], [1.993, 2.748, 2.864], [1.997, 4.262, 0.926], [0.068, -0.067, 4.796], [0.018, 1.372, 6.779], [1.994, 2.827, 6.766], [1.99, 4.12, 4.798], [0.073, 5.703, 0.784], [0.014, 6.926, 2.921], [1.989, 8.355, 3.017], [1.998, 9.769, 1.018], [-0.004, 5.411, 4.83], [0.019, 6.946, 6.751], [1.993, 8.431, 6.711], [1.992, 9.851, 4.827], [3.971, -0.038, 1.136], [3.97, 1.397, 2.988], [5.99, 2.678, 2.978], [5.986, 4.284, 1.045], [3.918, -0.072, 4.816], [3.971, 1.376, 6.783], [5.99, 2.761, 6.733], [5.988, 4.122, 4.836], [3.915, 5.721, 0.753], [3.966, 6.925, 2.907], [5.985, 8.297, 2.915], [5.983, 9.786, 0.973], [3.986, 5.411, 4.821], [3.97, 6.945, 6.75], [5.99, 8.363, 6.745], [5.988, 9.857, 4.797], [0.005, -0.021, 8.793], [0.02, 1.373, 10.684], [1.999, 2.715, 10.648], [1.996, 4.125, 8.732], [0.072, -0.073, 12.542], [0.038, 1.459, 14.508], [1.996, 2.993, 14.635], [2.001, 4.115, 12.548], [0.075, 5.494, 8.727], [0.02, 6.951, 10.685], [1.995, 8.412, 10.739], [1.995, 9.834, 8.74], [0.011, 5.385, 12.567], [0.047, 6.925, 14.492], [1.978, 8.525, 14.571], [1.999, 9.85, 12.593], [3.989, -0.027, 8.779], [3.976, 1.377, 10.65], [5.992, 2.658, 10.722], [5.993, 4.139, 8.752], [3.925, -0.074, 12.488], [3.962, 1.464, 14.421], [6.001, 2.944, 14.621], [5.989, 4.118, 12.572], [3.919, 5.497, 8.733], [3.975, 6.954, 10.697], [5.995, 8.347, 10.618], [5.993, 9.845, 8.696], [3.984, 5.408, 12.599], [3.954, 6.935, 14.549], [6.013, 8.332, 14.458], [5.993, 9.856, 12.524], [0.147, 11.407, 16.53], [0.069, 1.481, 18.459], [1.874, 3.041, 18.562], [1.978, 4.339, 16.568], [0.011, 11.238, 20.32], [0.053, 1.486, 22.451], [1.988, 3.207, 22.493], [1.969, 4.457, 20.486], [0.009, 5.669, 16.599], [0.05, 7.163, 18.464], [2.004, 8.551, 18.428], [1.96, 9.904, 16.459], [0.145, 5.915, 20.482], [0.043, 7.145, 22.503], [1.98, 8.532, 22.493], [1.976, 9.833, 20.453], [3.841, 11.28, 16.33], [3.954, 1.472, 18.431], [6.129, 2.87, 18.361], [6.021, 4.337, 16.501], [4.007, 11.099, 20.435], [3.938, 1.49, 22.442], [5.995, 3.038, 22.667], [6.016, 4.413, 20.46], [3.993, 5.627, 16.645], [3.953, 7.156, 18.479], [5.994, 8.403, 18.584], [6.021, 9.896, 16.458], [3.861, 5.858, 20.467], [3.96, 7.146, 22.493], [6.014, 8.41, 22.383], [6.032, 9.824, 20.471], [0.176, 11.375, 24.627], [0.073, 1.513, 26.505], [1.874, 3.088, 26.548], [1.982, 4.446, 24.544], [0.01, 11.268, 28.362], [0.047, 1.403, 30.539], [1.993, 3.099, 30.475], [1.966, 4.454, 28.524], [0.012, 5.802, 24.502], [0.044, 7.145, 26.492], [1.998, 8.508, 26.481], [1.952, 9.828, 24.509], [0.139, 5.926, 28.514], [0.029, 7.178, 30.516], [1.988, 8.504, 30.447], [1.972, 9.856, 28.458], [3.803, 11.237, 24.498], [3.953, 1.507, 26.541], [6.13, 2.906, 26.38], [6.018, 4.447, 24.548], [4.002, 11.12, 28.535], [3.934, 1.396, 30.611], [5.983, 2.919, 30.615], [6.017, 4.417, 28.502], [3.99, 5.78, 24.515], [3.956, 7.149, 26.482], [5.995, 8.378, 26.655], [6.017, 9.887, 24.539], [3.866, 5.859, 28.46], [3.966, 7.173, 30.455], [6.003, 8.457, 30.454], [6.032, 9.848, 28.523]]}, "run_times": ["r²SCAN+rVV10 relaxation of a strained layer in VASP, 2 runs (32 atoms): 1,492 to 2,093 s each on 16 vCPUs (AMD EPYC).", "r²SCAN and HSE06 levels of a strained layer in VASP, 2 runs (32 atoms): 720 to 1,327 s each on 16 vCPUs (AMD EPYC, Intel Xeon).", "r²SCAN levels of a strained layer, without and with spin–orbit coupling, in VASP, 2 runs (32 atoms): 474 to 731 s each on 16 vCPUs (AMD EPYC).", "r²SCAN relaxation of the superlattice in VASP (128 atoms): 3,003 s on 60 vCPUs (AMD EPYC)."]}